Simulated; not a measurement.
{"formula": "LaYSe2", "space_group": "R3m", "property": "orbital make-up of the electronic states", "method": {"name": "r²SCAN+rVV10, with Löwdin's projections of the states", "program": "our DFT code", "known_error": "In our tests on 61 crystals, our DFT code and VASP agreed within 0.05 eV on a centre and 1 point on a share nine times in ten, but another choice of orbitals often changes a share by 10 to 60% of itself, and typically moves a centre by 0.1 eV, or by 0.3 for an early metal's d and 0.7 for a metal's p."}, "notes": ["Our DFT code projects the states on free atoms' orbitals, made orthogonal by Löwdin's method, and our own script averages over energy, so counts and shares are approximate.", "A shell's centre is the mean energy of the middle 80% of its filled states, over all its element's atoms, and its marks are the means around their 10% and 90% points. Its count includes its share of the bonds, so a formally empty shell has one too.", "Energies are from the Fermi level, and states are counted down to −12 eV, or −17 for La 5d, Y 4d and Se 4p. A shell may have gaps between its marks, so its centre is a mean and needn't be a level. Weight in a distant band can pull a mark far out, and the centre too.", "Densities of states are of both spins, and are converged to about 5%, except beside narrow peaks and in dips. Those at the Fermi level are averaged over about 0.1 eV, so beside a steep edge they take in its tail.", "The rest of the states lies in shells that aren't named, such as most elements' outer s, or in no orbital, as between the atoms. Most metals' empty p shells aren't projected on, so their neighbours' counts and shares take in part of that weight.", "The d shells of La and Y are wide enough to take in part of the neighbours' states, so their weight in the filled states and at the Fermi level can be too high.", "The f shell of La is empty in the free atom, so its count is mixed in from other states, and its weight in the filled states and at the Fermi level depends much on the projection.", "These states are calculated without spin–orbit coupling, which would split Se 4p."], "values": {"filled_shells": {"La 5d": {"electrons_per_atom": 2.3, "centre_eV": null, "lower_mark_eV": null, "upper_mark_eV": -0.4}, "La 4f": {"electrons_per_atom": 0.2, "centre_eV": -2.75, "lower_mark_eV": -5.2, "upper_mark_eV": -0.3}, "Y 4d": {"electrons_per_atom": 2.1, "centre_eV": null, "lower_mark_eV": null, "upper_mark_eV": -0.6}, "Se 4p": {"electrons_per_atom": 4.5, "centre_eV": -4.7, "lower_mark_eV": -5.8, "upper_mark_eV": -3.8}}, "states_at_the_fermi_level_per_eV_per_atom": 0.26, "mean_states_per_eV_per_atom_in_ranges_from_the_fermi_level": {"−1.5 to 0 eV": 0.33, "−0.3 to 0 eV": 0.2, "0 to 0.3 eV": 0.37, "0 to 1.5 eV": 0.99}, "shares_at_the_fermi_level_percent": {"La 5d": 44, "Y 4d": 33, "La 4f": 10, "Se 4p": 5, "the rest": 7}, "states_at_the_fermi_level_per_eV_per_atom_of_its_element": {"La 5d": 0.46, "La 4f": 0.11, "Y 4d": 0.35, "Se 4p": 0.024}}, "structure": {"cell": {"a": 4.078, "c": 21.791}, "sites": [["La", "3a", 0, 0, 0], ["Y", "3a", 0, 0, 0.1762], ["Se", "3a", 0, 0, 0.5805], ["Se", "3a", 0, 0, 0.7619]], "relaxed_in": "r²SCAN+rVV10", "starting_structure": "a calculated one from the Alexandria database"}, "ground_state": {"method": "r²SCAN+rVV10", "program": "our DFT code", "energy_above_hull_meV_per_atom": 34, "magnetic_order": "none"}, "notes_on_the_results": {"notes": ["Part of La 5d lies far down, among the s bands, which pull its lower mark down to −9.0 eV, and can pull its centre too, which comes out at −2.93 eV, so neither is given as a value.", "Part of Y 4d lies far down, among the s bands, which pull its lower mark down to −10.6 eV, and can pull its centre too, which comes out at −3.88 eV, so neither is given as a value.", "Within 1.5 eV of the Fermi level the density of states, per eV and atom and averaged over about 0.1 eV, is highest (3.15) at the upper end of that range. Within 1.5 eV of the Fermi level it is lowest (0.053) at the lower end of that range.", "The remaining notes are on the crystal's structure and ground state.", "The crystal lies 34 meV per atom above another structure of this formula, one built by analogy with a form of LaErSe₂, in space group R-3m."]}, "run_times": {"this_property": ["Our DFT code, r²SCAN+rVV10 single point with density of states (4 atoms, 10×10×10 k-mesh, 19×19×19 k-mesh for the density of states): 26 s on 16 vCPUs (AMD EPYC)."]}}